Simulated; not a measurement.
{"material": "amorphous SiO₂/largely crystalline HfO₂ with an oxide layer of 75% Ba and 25% Ca", "family": "dipole layers between amorphous silica and largely crystalline hafnia", "design": {"dopant": "Ca", "codopant": "Ba", "share": 75}, "added_cations_1e14_per_cm2": {"Ba": 5.44, "Ca": 1.81}, "method": "Learned potentials made this structure. NEP89 quenched the two films, and PET-MAD relaxed them, and then, with every mass set to 25 u, melted the middle of the stack at 5000 K, held it at 3200 K for 4.5 ps, cooled it to 1400 K in 9 ps and then to 100 K, and relaxed it. r²SCAN at 500 eV (PAW, Γ point, dipole correction) then relaxed it for up to 12 steps, towards 0.12 eV/Å. Atoms tagged 0 stayed where the potentials put them, and those tagged 2 moved as one body. The undoped stacks' and crystalline oxides' values were calculated beforehand in the DFT code, with the same PAW files. A threshold shift is the vacuum step of a blank, which is the same stack with a layer of HfO₂, less this stack's.", "check_against_measurements": "This method missed its check: for six elements, differences between mean shifts were 0.32 V off, where 0.25 was allowed and predicting no change gives 0.44. That supports a large change's direction, and not its size. The other quantities are unchecked. No measured shift was compared for Ba. No measured shift was compared for Ca.", "limits": "There is no silicon channel, gate metal or fixed charge, and the layer was put at the interface by hand. The potentials have no explicit long-range electrostatics. PET-MAD's energies favour large dipoles more than r²SCAN's do, so it probably exaggerates differences between layers. The slab's free faces can set its gap. The melt's height is fixed by an assumed volume for each oxide, which the added thickness mostly repeats.", "note": "This is one small glass. Its step scatters from glass to glass by 0.6 to 1.2 V, depending on the layer, so only the mean of many is a prediction. A state's shares are as the DFT code divides it among the atoms, and another division would give other shares.", "zero_of_the_shifts": "The blank only adds HfO₂ to HfO₂, which should shift nothing, yet its vacuum step lies 0.26 ± 0.05 V from that of the stack with no layer, for an unknown cause. So the zero of these shifts is unsure by about that much, and those from the blank were mostly more negative than the measured ones.", "threshold_shift_of_all_cells_V": {"mean": -1.33, "standard_error": 0.085, "cells": 128, "mean_from_the_stack_with_no_layer": -1.065}, "r2SCAN": {"vacuum_step_hafnia_less_silica_eV": -2.007, "slab_gap_eV": 3.463, "highest_filled_state_shares": {"O": 0.93, "Si": 0.03, "Hf": 0.0, "Ba": 0.04, "Ca": 0.0}, "lowest_empty_state_shares": {"O": 0.4, "Si": 0.0, "Hf": 0.6, "Ba": 0.0, "Ca": 0.0}, "threshold_shift_V": 0.905, "largest_force_left_eV_per_angstrom": 0.083, "dopants": {"Ba": {"effective_coordination_number": 4.93, "oxygen_bond_angstrom": 2.64, "share_of_its_oxygens_on_Si": 0.64, "share_of_its_oxygens_on_Hf": 0.36}, "Ca": {"effective_coordination_number": 4.9, "oxygen_bond_angstrom": 2.325, "share_of_its_oxygens_on_Si": 0.25, "share_of_its_oxygens_on_Hf": 0.75}}, "Si_O_Si_bridges": 43, "oxygens_on_one_Si": 10, "O_O_bonds": 0}, "structure_from_the_learned_potentials": {"cell_angstrom": [10.5, 10.5, 29.0], "elements": "O Si O Si O O Si Si O Si O Si O O O O Si O O O O Si Si O O O Si O O O O O Si O O O O Si O O O O Si O O Si Si Si O O O Si O O Si O O O O O O Si Si O O O O O Si Si Si Si O O O O O Hf O Hf O Hf O O O O Hf O O O Hf O O O Hf Hf O O O O O Hf O O O Hf O O O O O Hf Hf Hf Hf Hf Hf O O Hf O O O O Hf Hf O Hf O O Hf O Hf O O O O Hf Hf Hf O O O O O Ba O Ba Ba Ba O O O Ba Ca O O O Ba Ca", "tags": "1100011110000011101010000110011010101000100101000000110010011111111111001212111211112212122112111112212212221221121221222122121222221111221212111111111111111111", "positions_angstrom": [[1.082, 8.305, 13.295], [7.502, 3.73, 10.586], [5.775, 4.204, 5.343], [0.482, 7.724, 5.987], [7.397, 4.171, 7.353], [2.752, 3.798, 9.803], [5.624, 10.409, 10.658], [1.853, 9.228, 12.268], [5.213, 1.374, 11.023], [7.151, 4.893, 5.906], [1.87, 5.605, 8.222], [2.647, 4.184, 8.232], [4.549, 8.046, 6.244], [10.038, 4.964, 7.218], [7.232, 3.178, 12.111], [6.782, 5.136, 10.246], [6.238, 6.601, 9.685], [0.224, 9.252, 5.442], [7.534, 7.642, 9.524], [6.677, 8.81, 7.357], [7.088, 2.667, 9.45], [1.114, 0.074, 5.895], [10.056, 5.0, 5.587], [2.691, 8.866, 8.148], [0.391, 0.531, 7.263], [0.861, 4.896, 11.512], [1.958, 3.72, 11.211], [0.072, 7.45, 7.562], [1.223, 1.496, 5.114], [10.13, 6.17, 9.676], [9.114, 3.955, 10.578], [8.544, 4.627, 5.082], [2.936, 9.477, 9.601], [0.797, 4.043, 5.106], [1.118, 2.323, 11.24], [3.434, 2.932, 5.398], [6.992, 10.18, 9.77], [5.918, 7.465, 6.876], [4.088, 4.281, 7.497], [10.306, 6.548, 5.104], [4.695, 8.161, 14.151], [8.363, 1.619, 7.448], [0.286, 5.98, 8.243], [6.776, 5.805, 13.634], [2.669, 10.062, 5.948], [4.753, 9.555, 13.378], [9.507, 0.617, 8.07], [7.537, 9.067, 8.703], [5.611, 6.534, 8.168], [2.092, 7.518, 5.935], [8.942, 9.605, 8.175], [4.738, 3.371, 6.3], [6.88, 2.676, 14.701], [9.997, 1.035, 9.596], [7.131, 2.637, 7.838], [1.788, 3.089, 7.36], [9.061, 6.164, 12.099], [5.706, 2.26, 7.071], [6.842, 6.506, 5.938], [3.18, 9.985, 12.908], [4.502, 9.698, 9.724], [8.37, 5.762, 13.568], [8.012, 2.838, 13.582], [5.118, 7.064, 10.675], [2.868, 3.819, 12.503], [2.351, 8.57, 10.846], [0.696, 10.372, 11.792], [2.11, 0.391, 9.682], [0.828, 0.912, 10.506], [9.883, 5.31, 11.001], [1.808, 2.898, 5.722], [3.081, 8.616, 6.582], [8.621, 9.6, 16.215], [1.973, 9.018, 23.914], [8.952, 0.283, 20.176], [5.473, 9.016, 23.91], [4.176, 2.586, 17.882], [0.367, 6.62, 19.711], [0.21, 0.358, 18.207], [3.724, 2.618, 23.476], [2.159, 1.735, 16.122], [3.753, 1.474, 19.722], [7.534, 8.346, 18.773], [1.771, 4.484, 15.904], [3.726, 4.088, 22.085], [7.225, 4.087, 22.094], [5.521, 3.981, 18.532], [1.982, 6.575, 23.858], [10.361, 5.695, 18.063], [0.223, 4.091, 22.097], [7.223, 2.614, 23.48], [3.932, 5.232, 18.11], [5.506, 5.312, 20.245], [8.973, 6.574, 23.865], [3.645, 6.332, 19.727], [0.268, 1.691, 19.727], [3.685, 10.346, 18.459], [5.181, 7.706, 19.459], [10.344, 8.38, 18.868], [1.977, 3.767, 23.906], [7.227, 1.362, 21.894], [5.651, 9.484, 18.62], [3.732, 6.616, 21.899], [0.216, 1.365, 21.899], [0.059, 3.03, 18.004], [5.476, 5.205, 22.382], [0.221, 9.336, 22.1], [7.226, 6.614, 21.903], [9.045, 2.888, 20.084], [3.722, 9.336, 22.093], [8.971, 3.765, 23.914], [9.014, 4.22, 18.547], [2.147, 3.232, 17.328], [3.725, 7.867, 23.486], [1.71, 9.449, 18.542], [0.223, 7.87, 23.493], [8.973, 5.206, 22.389], [2.097, 2.608, 19.462], [5.474, 1.322, 23.846], [7.223, 7.866, 23.49], [3.722, 1.361, 21.894], [8.927, 5.665, 20.192], [7.225, 9.334, 22.095], [5.475, 6.572, 23.859], [8.965, 9.731, 18.136], [0.222, 2.618, 23.484], [5.565, 0.214, 20.271], [5.474, 10.45, 22.376], [0.225, 6.617, 21.908], [8.971, 9.017, 23.918], [1.972, 10.453, 22.382], [5.471, 3.764, 23.906], [7.051, 6.687, 19.761], [5.539, 9.426, 16.71], [7.138, 5.507, 18.15], [1.91, 5.36, 20.283], [1.972, 1.326, 23.85], [8.972, 10.454, 22.383], [7.33, 1.657, 19.824], [1.976, 5.207, 22.384], [7.333, 3.014, 18.157], [8.969, 1.323, 23.857], [1.905, 0.228, 20.282], [5.492, 2.696, 20.054], [5.168, 0.26, 14.379], [6.656, 7.265, 15.873], [8.968, 6.841, 14.61], [9.106, 9.334, 13.243], [4.353, 6.146, 12.645], [4.854, 2.435, 13.101], [8.949, 4.208, 13.842], [5.785, 9.548, 12.093], [1.994, 8.921, 16.724], [0.884, 6.871, 15.667], [3.519, 10.357, 16.021], [2.214, 7.707, 19.43], [7.205, 0.406, 18.221], [8.975, 1.548, 13.569], [0.839, 2.783, 14.158], [6.932, 0.717, 15.879]]}, "structure_after_r2SCAN": {"cell_angstrom": [10.5, 10.5, 29.0], "elements": "O Si O Si O O Si Si O Si O Si O O O O Si O O O O Si Si O O O Si O O O O O Si O O O O Si O O O O Si O O Si Si Si O O O Si O O Si O O O O O O Si Si O O O O O Si Si Si Si O O O O O Hf O Hf O Hf O O O O Hf O O O Hf O O O Hf Hf O O O O O Hf O O O Hf O O O O O Hf Hf Hf Hf Hf Hf O O Hf O O O O Hf Hf O Hf O O Hf O Hf O O O O Hf Hf Hf O O O O O Ba O Ba Ba Ba O O O Ba Ca O O O Ba Ca", "tags": "1100011110000011101010000110011010101000100101000000110010011111111111001212111211112212122112111112212212221221121221222122121222221111221212111111111111111111", "positions_angstrom": [[1.036, 8.321, 13.247], [7.482, 3.747, 10.567], [5.775, 4.204, 5.343], [0.482, 7.724, 5.987], [7.397, 4.171, 7.353], [2.746, 3.812, 9.806], [5.613, 10.439, 10.638], [1.809, 9.252, 12.232], [5.219, 1.415, 10.964], [7.151, 4.893, 5.906], [1.87, 5.605, 8.222], [2.647, 4.184, 8.232], [4.549, 8.046, 6.244], [10.038, 4.964, 7.218], [7.223, 3.2, 12.093], [6.735, 5.142, 10.25], [6.249, 6.62, 9.675], [0.224, 9.252, 5.442], [7.562, 7.629, 9.497], [6.677, 8.81, 7.357], [7.08, 2.671, 9.444], [1.114, 0.074, 5.895], [10.056, 5.0, 5.587], [2.691, 8.866, 8.148], [0.391, 0.531, 7.263], [0.822, 4.903, 11.505], [1.937, 3.747, 11.205], [0.072, 7.45, 7.562], [1.223, 1.496, 5.114], [10.121, 6.191, 9.669], [9.091, 3.977, 10.543], [8.544, 4.627, 5.082], [2.926, 9.5, 9.587], [0.797, 4.043, 5.106], [1.106, 2.345, 11.227], [3.434, 2.932, 5.398], [6.987, 10.17, 9.773], [5.918, 7.465, 6.876], [4.088, 4.281, 7.497], [10.306, 6.548, 5.104], [4.644, 8.199, 14.094], [8.363, 1.619, 7.448], [0.286, 5.98, 8.243], [6.725, 5.831, 13.59], [2.669, 10.062, 5.948], [4.692, 9.603, 13.343], [9.507, 0.617, 8.07], [7.537, 9.067, 8.703], [5.611, 6.534, 8.168], [2.092, 7.518, 5.935], [8.942, 9.605, 8.175], [4.738, 3.371, 6.3], [6.833, 2.731, 14.676], [9.984, 1.057, 9.59], [7.131, 2.637, 7.838], [1.788, 3.089, 7.36], [9.018, 6.178, 12.07], [5.706, 2.26, 7.071], [6.842, 6.506, 5.938], [3.122, 10.027, 12.873], [4.486, 9.727, 9.718], [8.319, 5.799, 13.534], [7.978, 2.883, 13.57], [5.166, 7.162, 10.666], [2.839, 3.861, 12.501], [2.328, 8.588, 10.825], [0.662, 10.397, 11.768], [2.1, 0.413, 9.67], [0.818, 0.936, 10.488], [9.853, 5.328, 10.982], [1.808, 2.898, 5.722], [3.081, 8.616, 6.582], [8.462, 9.632, 16.152], [1.792, 9.131, 23.814], [8.777, 0.383, 20.093], [5.292, 9.129, 23.81], [4.062, 2.629, 17.799], [0.19, 6.728, 19.604], [0.021, 0.476, 18.104], [3.543, 2.732, 23.376], [2.058, 1.833, 16.1], [3.6, 1.557, 19.624], [7.37, 8.446, 18.734], [1.667, 4.566, 15.824], [3.545, 4.201, 21.985], [7.044, 4.2, 21.994], [5.36, 4.057, 18.449], [1.801, 6.688, 23.758], [10.171, 5.824, 17.957], [0.042, 4.204, 21.997], [7.042, 2.727, 23.38], [3.697, 5.234, 18.043], [5.327, 5.402, 20.145], [8.792, 6.687, 23.765], [3.458, 6.406, 19.621], [0.117, 1.803, 19.624], [3.522, 10.415, 18.377], [5.001, 7.765, 19.319], [10.184, 8.509, 18.832], [1.796, 3.88, 23.806], [7.046, 1.475, 21.794], [5.487, 9.562, 18.533], [3.55, 6.729, 21.8], [0.034, 1.478, 21.799], [-0.066, 3.16, 17.936], [5.295, 5.318, 22.282], [0.04, 9.45, 22.0], [7.045, 6.728, 21.803], [8.885, 2.986, 19.985], [3.541, 9.449, 21.993], [8.79, 3.878, 23.814], [8.855, 4.312, 18.448], [2.047, 3.358, 17.268], [3.544, 7.98, 23.386], [1.536, 9.561, 18.428], [0.042, 7.983, 23.393], [8.792, 5.319, 22.29], [1.958, 2.713, 19.4], [5.293, 1.435, 23.746], [7.042, 7.98, 23.39], [3.541, 1.474, 21.794], [8.751, 5.752, 20.091], [7.044, 9.447, 21.996], [5.294, 6.685, 23.759], [8.798, 9.819, 18.068], [0.041, 2.731, 23.384], [5.397, 0.309, 20.178], [5.293, 10.563, 22.277], [0.044, 6.73, 21.808], [8.79, 9.13, 23.818], [1.791, 10.566, 22.283], [5.29, 3.877, 23.806], [6.869, 6.769, 19.658], [5.389, 9.49, 16.636], [6.952, 5.607, 18.042], [1.724, 5.469, 20.196], [1.79, 1.439, 23.75], [8.79, 10.567, 22.284], [7.169, 1.751, 19.729], [1.795, 5.32, 22.284], [7.172, 3.105, 18.081], [8.788, 1.436, 23.757], [1.727, 0.326, 20.178], [5.329, 2.797, 19.981], [5.072, 0.324, 14.338], [6.587, 7.356, 15.794], [8.901, 6.906, 14.559], [9.066, 9.371, 13.214], [4.324, 6.191, 12.57], [4.833, 2.487, 13.031], [8.907, 4.254, 13.84], [5.756, 9.612, 12.091], [1.79, 9.082, 16.6], [0.812, 6.942, 15.579], [3.387, 10.455, 15.944], [2.05, 7.76, 19.207], [7.044, 0.496, 18.13], [8.93, 1.587, 13.562], [0.783, 2.794, 14.111], [6.815, 0.768, 15.804]]}, "run_times": ["melt and quench of 2 cells with the learned potential PET-MAD, 64 runs (160 atoms): 2,040 to 4,809 s each on 4 vCPUs (AMD EPYC, Intel Xeon).", "r²SCAN relaxation, 128 runs (160 atoms): 93 to 1,182 s each on 16 vCPUs (AMD EPYC, Intel Xeon).", "HSE06 single point, 4 runs (160 atoms): 399 to 710 s each on 16 vCPUs (AMD EPYC, Intel Xeon)."]}